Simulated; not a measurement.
{"series": "Au adatoms on Ta(110), under strain", "what_changes": "the biaxial strain", "about": "These values are gathered from the members' own records, and the series may have further members that aren't given here. A pair of members is compared in the methods that have both. The methods disagree on it if two put it in opposite orders, each by more than any stated margin, and it's otherwise too close to tell if one is within that margin. Signs are counted likewise. A percentage is null where the mean size is within the margin. Agreement between methods doesn't show that they're right.", "quantities": [{"quantity": "barrier for hopping, in the easiest direction, in eV", "methods_and_checks": [{"for": ["3% of biaxial compression", "1.5% of biaxial compression", "1.5% of biaxial tension", "3% of biaxial tension"], "about": "Plane-wave PAW in the DFT code. Sites and paths were searched on a learned potential that was corrected to each member's first method, and were converged in every semilocal one, while any hybrid's values are single points. A barrier for hopping is the highest saddle on the lowest route that was found from the adatom's lowest site to a copy of it, less that site's energy. On flat faces, mostly of metals, r²SCAN+rVV10's barriers have a median error of 26% against 87 measurements, which misses our mark of 20%. No strained, capped, alloyed or partly covered metal was among them."}, {"for": ["no strain"], "about": "Plane-wave PAW in the DFT code. Sites and paths were searched on a learned potential that was corrected to each member's first method, and were converged in every semilocal one, while any hybrid's values are single points. A barrier for hopping is the highest saddle on the lowest route that was found from the adatom's lowest site to a copy of it, less that site's energy. On flat faces, mostly of metals, r²SCAN+rVV10's barriers have a median error of 26% against 87 measurements, which misses our mark of 20%."}], "members": [{"member": "3% of biaxial compression", "r²SCAN+rVV10": 0.421, "PBEsol": 0.407, "RPBE": 0.344}, {"member": "1.5% of biaxial compression", "r²SCAN+rVV10": 0.411, "PBEsol": 0.411, "RPBE": 0.342}, {"member": "no strain", "r²SCAN+rVV10": 0.414, "PBEsol": 0.418, "RPBE": 0.341}, {"member": "1.5% of biaxial tension", "r²SCAN+rVV10": 0.414, "PBEsol": 0.418, "RPBE": 0.335}, {"member": "3% of biaxial tension", "note": "Its own record lists a doubt.", "r²SCAN+rVV10": 0.411, "PBEsol": 0.414, "RPBE": 0.328}], "agreement": {"margin": 0.02, "all methods": {"on_each_member's_sign": {"agree": 5, "disagree": 0}, "on_each_pair's_order": {"agree": 0, "disagree": 0, "too_close_to_tell": 10}}, "PBEsol against r²SCAN+rVV10": {"on_each_member's_sign": {"agree": 5, "disagree": 0}, "on_each_pair's_order": {"agree": 0, "disagree": 0, "too_close_to_tell": 10}, "mean_difference": -0.0006, "mean_absolute_difference_as_percent_of_the_mean_size": 1.2, "mean_absolute_difference_in_changes_between_members_as_percent_of_their_mean_size": null}, "RPBE against r²SCAN+rVV10": {"on_each_member's_sign": {"agree": 5, "disagree": 0}, "on_each_pair's_order": {"agree": 0, "disagree": 0, "too_close_to_tell": 10}, "mean_difference": -0.0762, "mean_absolute_difference_as_percent_of_the_mean_size": 18.4, "mean_absolute_difference_in_changes_between_members_as_percent_of_their_mean_size": null}}}, {"quantity": "adsorption energy, in eV", "methods_and_checks": ["Plane-wave PAW in the DFT code. Sites and paths were searched on a learned potential that was corrected to each member's first method, and were converged in every semilocal one, while any hybrid's values are single points. An adsorption energy is from the clean slab and the free atom, and is negative where the atom binds. Against 26 measured adsorption energies of metal atoms, nearly all on metals, r²SCAN+rVV10's median error is 26% (0.53 eV; always guessing the measured median gives 15%), and it binds too strongly in 21. That misses our mark of 10%."], "members": [{"member": "3% of biaxial compression", "r²SCAN+rVV10": -4.79, "PBEsol": -4.597, "RPBE": -3.707}, {"member": "1.5% of biaxial compression", "r²SCAN+rVV10": -4.783, "PBEsol": -4.588, "RPBE": -3.692}, {"member": "no strain", "r²SCAN+rVV10": -4.784, "PBEsol": -4.611, "RPBE": -3.698}, {"member": "1.5% of biaxial tension", "r²SCAN+rVV10": -4.773, "PBEsol": -4.628, "RPBE": -3.692}, {"member": "3% of biaxial tension", "note": "Its own record lists a doubt.", "r²SCAN+rVV10": -4.763, "PBEsol": -4.612, "RPBE": -3.679}], "agreement": {"margin": 0.02, "all methods": {"on_each_member's_sign": {"agree": 5, "disagree": 0}, "on_each_pair's_order": {"agree": 0, "disagree": 0, "too_close_to_tell": 10}}, "PBEsol against r²SCAN+rVV10": {"on_each_member's_sign": {"agree": 5, "disagree": 0}, "on_each_pair's_order": {"agree": 0, "disagree": 0, "too_close_to_tell": 10}, "mean_difference": 0.171, "mean_absolute_difference_as_percent_of_the_mean_size": 3.6, "mean_absolute_difference_in_changes_between_members_as_percent_of_their_mean_size": null}, "RPBE against r²SCAN+rVV10": {"on_each_member's_sign": {"agree": 5, "disagree": 0}, "on_each_pair's_order": {"agree": 1, "disagree": 0, "too_close_to_tell": 9}, "mean_difference": 1.08, "mean_absolute_difference_as_percent_of_the_mean_size": 22.7, "mean_absolute_difference_in_changes_between_members_as_percent_of_their_mean_size": null}}}]}